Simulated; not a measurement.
{"formula": "PaOS", "space_group": "P4/nmm", "property": "Bader charges", "method": {"name": "r²SCAN, with Bader's analysis of the density", "program": "our DFT code", "known_error": "In our tests on over 100 crystals, our DFT code's and VASP's mean charges of an element differed by 0.01 e in the median, and by about 0.3 e at most, in perchlorates, where our DFT code's match a calculation with all the electrons."}, "notes": ["A Bader charge is not an oxidation state: in a salt it's usually smaller, and in an alloy it also counts how the atoms share the space.", "Our own script averages the atoms' charges, and gives any maximum of the density on a bond between two like atoms of a non-metal or metalloid to those atoms.", "The values leave out spin–orbit coupling.", "The remaining notes are on the crystal's structure and ground state.", "Few compounds of Pa have been made, so a missing competing phase is likelier than usual.", "A partly filled 5f shell has several states in r²SCAN, and a calculation can end in one that is up to 0.1 eV per atom above the lowest, with another gap and another ranking of the magnetic orders.", "r²SCAN puts the filled 5f levels of protactinium too high and the empty ones too low, so the real gap may be much wider than r²SCAN's.", "The ground state's two gaps alone don't show whether spin–orbit coupling has inverted the bands.", "With spin–orbit coupling a gap in r²SCAN is usually too narrow, unless the bands are inverted, so it needn't be nearer the real one than the gap without.", "r²SCAN can choose the wrong magnetic order, or give one to a crystal that really has none."], "caution": "The crystal's structure or ground state is in some doubt; see the notes after the results.", "values": {"mean_charges_e": {"Pa": 2.48, "O": -1.3, "S": -1.18}, "mean_basin_volumes_Å3": {"Pa": 17.0, "O": 10.7, "S": 21.9}}, "structure": {"origin_choice": 2, "cell": {"a": 3.815, "c": 6.809}, "sites": [["Pa", "2c", 0.25, 0.25, 0.2047], ["O", "2a", 0.75, 0.25, 0], ["S", "2c", 0.25, 0.25, 0.6384]], "relaxed_in": "r²SCAN", "starting_structure": "a calculated one from the Alexandria database"}, "ground_state": {"method": "r²SCAN", "program": "our DFT code", "energy_above_hull_meV_per_atom": 0, "magnetic_order": "antiferromagnetic"}, "notes_on_the_results": {"notes": ["The remaining notes are on the crystal's structure and ground state.", "The ground state's moments on protactinium are the spins alone, without the orbital moments that spin–orbit coupling brings. The real moments on protactinium, and their order, may be quite different, or they may vanish.", "In its magnetic order, a distortion strains the crystal by up to 0.7% and shifts atoms by up to 0.05 Å, which is averaged out in the structure that is given."]}, "run_times": {"this_property": ["Our DFT code, r²SCAN single point with Bader charges (12 atoms, 192 k-points, spin-polarised): 44 s on 16 vCPUs (Intel Xeon)."]}}